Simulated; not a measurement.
{"material": "amorphous Si₈₃La₁₇ oxide", "nominal_atomic_percent": {"La": 5.83, "O": 65.69, "Si": 28.47}, "how_its_cells_were_made": "The learned potential PET-MAD-S 1.6 cooled 6 melts of about 102 atoms (starting temperature 3900 to 4300 K) at 85 to 96 K/ps, with its pressure corrected to DFT's, to 45% of their starting temperature, and then to 300 K in a few ps. VASP, in r²SCAN+rVV10 without spin, then relaxed each glass's atoms and volume at 0 K. Springs kept the hot anions from pairing. So fast a quench leaves more disorder than a real glass has, and the composition may really crystallise or unmix.", "cells": 6, "density": {"method": "The volume that VASP's r²SCAN+rVV10 gave after the learned potential's quench.", "known_error": "It was 4% from the measured density (root mean square) in 45 oxide glasses and dense films.", "g_per_cm3": 3.02}, "thermal_conductivity": {"method": "Calculated by the harmonic theory of Allen and Feldman, in r²SCAN+rVV10 without spin, by our plane-wave PAW DFT code. That relaxed each cell's atoms again at its volume, to 0.003 eV/Å, and found its force constants by perturbation theory, at 500 eV and Γ. They were interpolated to 4×4×4 wavevectors, with the long-ranged forces of the Born charges. A mode's diffusivity sums its couplings to the others by the heat flux, and we gave that sum's delta function a Gaussian's standard deviation of 1.4 meV, which is four spacings of the lower half of the modes. The modes have Bose–Einstein statistics, and the structure is frozen at every temperature. Anharmonicity, the long free paths of sound waves, any electrons' heat and a film's interfaces are left out.", "known_error": "It usually reads low, and it failed its check on films. For about 55 bulk oxide glasses at room temperature, it gave a median 0.8 of the measured value, and 0.65 to 1.1 for eight in ten. About a quarter of those were measured as diffusivities, which we multiplied by our own heat capacities. For 19 oxide and nitride films the median was 0.8 too, but that range was 0.5 to 1.6, and it predicted the changes between one laboratory's films no better than assuming none. In–Zn and In–Ga–Zn oxides read 0.45 to 0.75, and no oxide of Hf or Zr could be checked. Other temperatures are nearly unchecked, and the cold values can be much lower still, as Si₃N₄'s was at 100 K.", "numerical_tests": "In tests on three to fourteen oxide cells each, other k-points, a higher cutoff or HSE06 moved the value at 300 K by under 2%. Twice the atoms moved Al₂O₃'s by 2%, and SiO₂'s by −1 ± 8%. VASP's force constants, with our own sum, agreed within 3% in two cells.", "cautions": ["Some of these results are doubtful; see the notes after them."], "at_300_k_w_per_m_k": 0.759, "its_standard_error_over_the_cells": 0.02, "by_cell_at_300_k_w_per_m_k": {"1": 0.731, "2": 0.749, "3": 0.757, "4": 0.776, "5": 0.72, "6": 0.823}, "thermal_diffusivity_at_300_k_mm2_per_s": 0.43, "by_temperature_w_per_m_k": {"100 K": 0.388, "150 K": 0.53, "200 K": 0.63, "250 K": 0.704, "300 K": 0.759, "400 K": 0.837, "500 K": 0.886, "600 K": 0.918}, "notes_on_the_results": {"cautions": ["In cells 2, 3 and 5, some interpolated modes away from Γ are imaginary, and are left out."]}}, "minimum_thermal_conductivity": {"method": "Cahill and Pohl's formula, for comparison, with the speeds of sound from Voigt's averages of VASP's r²SCAN+rVV10 elastic constants. For those a learned potential proposed how the ions follow a strain.", "known_error": "For about 75 oxides and nitrides, the value at 300 K was a median 1.0 times the measured one, and 0.7 to 1.6 for eight in ten. Such cells' Young's moduli average about a fifth under the measured ones, so the speeds are probably a tenth low.", "longitudinal_and_transverse_speeds_km_per_s": [5.2, 2.98], "at_300_k_w_per_m_k": 0.93, "at_high_temperature_w_per_m_k": 1.0}, "thermodynamics": {"method": "Our harmonic sums over the same r²SCAN+rVV10 modes of our DFT code, at constant volume.", "known_error": "They weren't checked against measurements. They leave out anharmonicity, expansion, the glass transition and the configurational entropy.", "heat_capacity_j_per_g_k": {"100 K": 0.229, "150 K": 0.345, "200 K": 0.44, "250 K": 0.518, "300 K": 0.584, "400 K": 0.682, "500 K": 0.749, "600 K": 0.794}, "vibrational_entropy_at_300_k_j_per_k_and_mole_of_atoms": 16.0, "zero_point_energy_mev_per_atom": 96.6}, "vibrations": {"method": "Our sums over the same harmonic r²SCAN+rVV10 modes and Allen–Feldman diffusivities of our DFT code, with the cells pooled. A participation ratio is 1 where all atoms share a mode's energy equally.", "known_error": "They weren't checked against measurements. In four cells of various glasses, VASP's wavenumbers agreed within about 5 cm⁻¹ (root mean square). So small a cell describes the lowest band poorly, and overstates a localised mode's participation ratio.", "columns": ["per cent of the modes", "their mean diffusivity in mm²/s", "per cent of the conductivity at 300 K", "their mean participation ratio at Γ", "per cent of the infrared intensity at Γ, by the Born charges of every cell"], "by_wavenumber_per_cm": {"0 to 100": [8.1, 0.709, 21.2, 0.26, 0.5], "100 to 200": [13.3, 0.558, 26.5, 0.41, 1.9], "200 to 300": [12.3, 0.447, 18.2, 0.44, 2.4], "300 to 400": [12.4, 0.377, 13.9, 0.46, 4.7], "400 to 500": [12.5, 0.323, 10.4, 0.45, 12.2], "500 to 600": [5.4, 0.222, 2.6, 0.37, 2.9], "600 to 700": [4.4, 0.275, 2.1, 0.34, 2.5], "700 to 800": [5.9, 0.259, 2.1, 0.28, 3.9], "800 to 900": [4.3, 0.123, 0.6, 0.18, 4.5], "900 to 1000": [5.7, 0.102, 0.5, 0.12, 21.8], "1000 to 1100": [8.9, 0.205, 1.1, 0.22, 30.7], "1100 to 1200": [5.7, 0.258, 0.7, 0.17, 10.5], "1200 to 1300": [1.1, 0.185, 0.1, 0.07, 1.6]}}, "dielectric_response": {"method": "Perturbation theory in r²SCAN+rVV10 by our DFT code, on a shifted 2×2×2 mesh, with the ions' part from the harmonic modes at Γ. One soft mode can dominate that part in a cell, so these are medians over every cell.", "known_error": "These weren't themselves checked against measurements. In 356 oxide cells both constants were a median 2% above those of a method in VASP, whose static constant erred by about 25% against measured oxides. That one was 1.6 to 1.8 times too high for five of nine films with much La or Zr, and only 0.4 to 0.6 of the four highest measured constants, those of Nb₂O₅, SrTa₂O₆, LaLuO₃ and a bismuth borate.", "electronic_dielectric_constant": 2.5, "static_dielectric_constant": 6.24, "mean_born_charges_e": {"La": 3.79, "O": -1.75, "Si": 3.25}}, "run_times": ["r²SCAN+rVV10 relaxation, perturbation theory with a field and Allen–Feldman sums in our DFT code, 6 runs (99 to 102 atoms): 460 to 659 s each on 16 vCPUs (AMD EPYC)."]}